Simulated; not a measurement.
{"step": "CH3CH2CH3* → CH3CH2CH2* + H*", "face": "D0₂₃-ZrAl₃(110)", "about": "Part of a network of reactions for the thermal atomic layer deposition of ZrAl3 on itself. The slab was cut from the crystal at rev-vdW-DF2's lattice (a = 4.007, c = 17.296 Å), and is 8.6 Å thick, with its lowest 57% of atoms held and Al outermost. In rev-vdW-DF2 it had the lowest surface energy of 26 endings of 5 low-index faces that aren't polar, each in its smallest cell, at chemical potentials midway between those of the film's equilibria with its two neighbouring solids. In rev-vdW-DF2's tests of this slab with Cl, CO and an adatom, a finer k-mesh than the energies' moved an energy of adsorption by up to 0.03 eV (1.9%), a wider cell (where the site was the same) by 0.01 eV (0.7%), and more held layers by 0.05 eV (3.6%), where the percentages are of those energies' mean size. The film is taken to be this form of the crystal, though it may grow in another, or be amorphous.", "method": "Plane-wave PAW DFT in our DFT code. rev-vdW-DF2 made the structures and vibrations, from starts that learned potentials proposed, and r²SCAN+rVV10, optB88-vdW and RPBE are single points on those structures. optB88-vdW is close kin to rev-vdW-DF2, so their agreement shows little, and RPBE has no dispersion, so it binds large fragments too weakly. A star marks what is adsorbed. Each fragment is alone in its cell on a clean face, where a film that grows is crowded and rough. Energies are electronic, with no zero-point energy unless they say so. The slab is Al66Zr18, with its lowest 48 atoms held, in a cell of 1.47 nm² by 27.5 Å, with a dipole correction. Its k-mesh is 2×2 shifted for structures and 3×3 shifted for energies, which are extrapolated from a Gaussian smearing of 0.2 eV. Each energy had a search for lower electronic states. rev-vdW-DF2's also tested for a magnet, and the other methods have spin only where it found one. Wavenumbers are with the slab held still, so by the reduced mass the stretch of a bond to one of its atoms is too low, by up to about half where that atom is much the lighter. Reactants and products are each at their lowest found, and apart, from runs that aren't among those timed here. Free molecules and solids were relaxed in rev-vdW-DF2 too, in cells and meshes of their own, and each method has one cutoff for them and the slab. Atoms count as bonded within 1.22 times the sum of their covalent radii plus 0.1 Å, and hollows of different stacking aren't told apart.", "search": "The learned potential PET-MAD began 18 scans and 40 guesses with the bonds half made, and refined the lowest, which it also tried at 24 other places. Another learned potential climbed from 32 copies of the lowest tops. DFT tried 4 of the lowest paths, and a lower one may exist. Moves between sites and conformers are taken to be faster than the step. One calculator jumped between all these structures, which is the likely cause of any warning on its trajectory's energy.", "known_errors": ["Against 15 barriers of small molecules on Ru, Rh, Ir and NiAl, derived from measurements (three are those of functionals that match molecular beams, one of them RPBE), the mean absolute error was 0.41 eV (46% of the mean size) in rev-vdW-DF2, 0.50 (55%) in r²SCAN+rVV10, 0.35 (39%) in optB88-vdW and 0.16 (18%) in RPBE. On average rev-vdW-DF2 put the 7 from the gas 0.56 eV (77%) too low, the 5 splittings on the surface 0.29 eV (31%) too low and the 3 recombinations 0.28 eV (22%) too high. In rev-vdW-DF2, 29 differences between them of over 0.2 eV (0.87 on average) were 58% off, and 86% had the right sign. So rev-vdW-DF2 missed our pass mark (0.2 eV and 25%, with differences under 50% off and 85% right in sign). RPBE met it. Trends between faces are barely tested. No measured case had a halogen, a precursor or a large ligand, or was on Mo or a silicide.", "A random 162 steps were searched again on PET-MAD alone, about three times as hard and from another seed. In rev-vdW-DF2 its top was over 0.1 eV lower (about 14% of a typical barrier) in 24, and that much higher in 11. Only 10 of the lower ones were converged saddles that lead to the products, and those were at most 0.5 eV lower.", "As a test of the program alone, VASP made r²SCAN+rVV10 single points on the same structures for 1099 steps of smaller fragments without spin. Its barriers differed from our DFT code's by a mean 0.004 eV (0.6% of their mean size), and by at most 0.03."], "outcome": "The top is a saddle that was converged on DFT's forces, with a negative curvature along its mode. DFT relaxations from its two sides gave the structures before and after it. Those could stop at 0.05 eV/Å, so either may be a shelf and no true minimum.", "top_above_the_reactants_eV": {"rev-vdW-DF2": 1.36, "r²SCAN+rVV10": 1.39, "optB88-vdW": 1.41, "RPBE": 1.55, "range": "0.19 eV, 13% of their mean size (0.05 eV without RPBE)"}, "top_above_the_free_molecule_eV": {"rev-vdW-DF2": 1.07, "r²SCAN+rVV10": 1.1, "optB88-vdW": 1.06, "RPBE": 1.66, "range": "0.60 eV, 49% of their mean size (0.04 eV without RPBE)", "signs": "agree"}, "reaction_energy_eV": {"rev-vdW-DF2": 0.18, "r²SCAN+rVV10": 0.19, "optB88-vdW": 0.18, "RPBE": 0.41, "range": "0.23 eV, 96% of their mean size (0.01 eV without RPBE)", "signs": "agree"}, "rates": {"about": "By transition-state theory, at kT/h over the highest in free energy of the top and the two sides, with no tunnelling, diffusion or count of equivalent paths. Where two fragments meet, a constant is per site, and is to be multiplied by both coverages. The adsorbate's atoms vibrate harmonically on a rigid slab, with imaginary modes and those under 50 cm⁻¹ raised to that, which understates the entropy of what is loosely bound.", "°C": [200, 300, 400], "forward": {"rev-vdW-DF2_zero_point_change_to_the_top_eV": -0.17, "rev-vdW-DF2_prefactor_over_the_top_at_300_°C_per_s": "3.6e+11", "log10_rate_constant_per_s": {"rev-vdW-DF2": [-1.1, 1.1, 2.7], "r²SCAN+rVV10": [-1.4, 0.9, 2.5], "optB88-vdW": [-1.7, 0.7, 2.3], "RPBE": [-3.1, -0.5, 1.3], "range": [2.0, 1.6, 1.4], "range_without_RPBE": [0.6, 0.4, 0.4]}}, "backward": {"rev-vdW-DF2_zero_point_change_to_the_top_eV": -0.01, "rev-vdW-DF2_prefactor_over_the_top_at_300_°C_per_s": "7.8e+12", "log10_rate_constant_per_s": {"rev-vdW-DF2": [0.4, 2.6, 4.2], "r²SCAN+rVV10": [0.2, 2.5, 4.1], "optB88-vdW": [-0.2, 2.1, 3.7], "RPBE": [0.8, 3.0, 4.5], "range": [1.0, 0.9, 0.8], "range_without_RPBE": [0.6, 0.5, 0.5]}}, "from_the_gas": {"about": "Of an ideal gas that is trapped at every collision, and then either leaves or takes this step, on 15 sites a nm².", "collisions_per_site_and_s_at_10_Pa": [12000.0, 11000.0, 10000.0], "log10_chance_per_collision": {"rev-vdW-DF2": [-13.4, -11.6, -10.2], "r²SCAN+rVV10": [-13.8, -11.9, -10.5], "optB88-vdW": [-13.3, -11.5, -10.1], "RPBE": [-19.7, -16.8, -14.6], "range": [6.4, 5.3, 4.5], "range_without_RPBE": [0.5, 0.4, 0.4]}}}, "in_rev-vdW-DF2": {"apart": {"CH3CH2CH3*": "no bond to the slab", "CH3CH2CH2*": "C to 1 Al", "H*": "H to 2 Al"}, "along_the_path": {"before": {"eV_against_the_top_on_the_structures_mesh": -1.32, "parting_C1–H3_Å": 1.1, "bonded": "no bond to the slab"}, "top": {"eV_against_the_top_on_the_structures_mesh": 0.0, "parting_C1–H3_Å": 1.57, "bonded": "C to 1 Al; H to 2 Al"}, "after": {"eV_against_the_top_on_the_structures_mesh": -0.83, "parting_C1–H3_Å": 2.56, "bonded": "C to 1 Al; H to 2 Al"}}, "at_the_top": {"bonds_to_the_slab_Å": {"C1–Al(s)": [2.24], "H3–Al(s)": [1.75, 1.97]}, "own_bonds_Å": {"C1–C5": 1.53, "C5–C8": 1.53}, "bader_charge_e": -0.91, "bader_charges_e": {"C1": -0.4, "C5": 0.07, "C8": 0.02}, "work_function_eV": {"clean": 4.21, "with_it": 4.03}, "largest_move_of_a_slab_atom_Å": 0.15, "wavenumbers_cm-1": "1193i 48 53 101 111 208 252 309 394 518 758 783 859 940 978 1029 1104 1168 1248 1311 1357 1377 1424 1429 1441 1445 2887 2892 2917 2931 2977 2995 2999", "structure_Å": "C1 0.00 0.00 2.34; H2 -0.50 -0.98 2.46; H3 0.84 0.67 1.19; H4 -0.74 0.80 2.49; C5 1.19 0.10 3.29; H6 1.69 1.07 3.16; H7 0.82 0.09 4.33; C8 2.20 -1.03 3.09; H9 1.73 -2.02 3.22; H10 2.62 -1.00 2.07; H11 3.04 -0.95 3.80; Al(s) -0.07 -0.37 0.13; Al(s) 1.99 1.73 0.00"}}, "notes": ["In RPBE the reactant lies above the free molecule at this structure, so that method's rates here mean little.", "No barrier was sought between the gas and its adsorbed state."], "run_times": ["a search for a fragment's poses with the learned potential PET-MAD (95 atoms): 460 s on 16 vCPUs (Intel Xeon).", "a search for a step's saddles with the learned potential PET-MAD (95 atoms): 732 s on 16 vCPUs (AMD EPYC).", "rev-vdW-DF2 search for a saddle and its ends in our DFT code, with the learned potential PET-MAD choosing the steps, 2 runs (95 atoms): 618 to 827 s each on 16 vCPUs (AMD EPYC).", "rev-vdW-DF2 relaxation of a slab in our DFT code (84 atoms): 34 s on 16 vCPUs (Intel Xeon).", "rev-vdW-DF2 single point on a slab in our DFT code, with a search for lower electronic states, 3 runs (84 to 95 atoms): 20 to 488 s each on 16 vCPUs (AMD EPYC).", "r²SCAN+rVV10 single point on a slab in our DFT code, with a search for lower electronic states, 2 runs (84 to 95 atoms): 112 to 146 s each on 16 vCPUs (AMD EPYC).", "optB88-vdW single point on a slab in our DFT code, with a search for lower electronic states, 2 runs (84 to 95 atoms): 71 to 79 s each on 16 vCPUs (AMD EPYC).", "RPBE single point on a slab in our DFT code, with a search for lower electronic states, 2 runs (84 to 95 atoms): 30 to 32 s each on 16 vCPUs (AMD EPYC).", "searches for saddles and their ends with a learned potential, and not DFT (95 atoms): 33 s on one shared H100.", "rev-vdW-DF2 force constants of an adsorbate by finite differences in our DFT code, 2 runs (95 atoms): 430 to 1,068 s each on 16 vCPUs (AMD EPYC, Intel Xeon)."]}